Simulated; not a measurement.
{"formula": "La3Rh4Ge4", "space_group": "I-43m", "property": "Bader charges", "method": {"name": "r²SCAN, with Bader's analysis of the density", "program": "our DFT code", "known_error": "In our tests on over 100 crystals, our DFT code's and VASP's mean charges of an element differed by 0.01 e in the median, and by about 0.3 e at most, in perchlorates, where our DFT code's match a calculation with all the electrons."}, "notes": ["A Bader charge is not an oxidation state: in a salt it's usually smaller, and in an alloy it also counts how the atoms share the space.", "Our own script averages the atoms' charges, and gives any maximum of the density on a bond between two like atoms of a non-metal or metalloid to those atoms.", "Electrons between the atoms, as in an electride, count as an atom's unless the density has a maximum there."], "caution": "The crystal's structure or ground state is in some doubt; see the notes after the results.", "values": {"mean_charges_e": {"La": 1.45, "Rh": -0.8, "Ge": -0.28}, "mean_basin_volumes_Å3": {"La": 23.0, "Rh": 19.8, "Ge": 19.6}}, "structure": {"cell": {"a": 7.68}, "sites": [["La", "6b", 0, 0.5, 0.5], ["Rh", "8c", 0.133, 0.133, 0.133], ["Ge", "8c", 0.3116, 0.3116, 0.3116]], "relaxed_in": "r²SCAN", "starting_structure": "a guess, made by putting other elements into a known structure and scaling its cell"}, "ground_state": {"method": "r²SCAN", "program": "our DFT code", "energy_above_hull_meV_per_atom": 101, "magnetic_order": "ferromagnetic", "kind_of_order_is_decided_in_this_method": false}, "notes_on_the_results": {"notes": ["The remaining notes are on the crystal's structure and ground state.", "The crystal lies 101 meV per atom above another structure of this formula, one from the Materials Project in space group Immm.", "The magnetic order is undecided, since the lowest states are too close to rank with confidence. DFT often gives a metal weak moments that the real one lacks, so this one's may not be real."]}, "run_times": {"this_property": ["Our DFT code, r²SCAN single point with Bader charges (11 atoms, 8×8×8 k-mesh, spin-polarised): 3.8 min on 4 vCPUs (Intel Xeon)."]}}